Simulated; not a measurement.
{"property": "formation energy and charge levels of a defect in a 2D semiconductor or insulator", "host": "monolayer ZrSe₂ (1T)", "formula": "ZrSe2", "defect": "an interstitial of Ti inside the layer", "symbol": "Ti_i", "series": ["Interstitials in monolayer ZrSe₂, with what is put in changing", "Monolayers with Ti as an interstitial, with the host changing"], "method": "Plane-wave PAW DFT in our DFT code, on a free-standing monolayer that repeats only in its plane, with no symmetry and no vibrations. r²SCAN+rVV10 made 90 rough relaxations in a cell of 36 sites at one k-point, from different sites, remade bonds, random moves and net spins, and from the lowest neutral shapes among 120 relaxations in a learned potential. The search had no starts from the learned potential PET-MAD. In 3,051 other cases its starts gave a neutral form over 0.1 eV (4% of a typical gap) below the other first starts' in 1.0%, and such a form of another defect in 2.4%. That test covered only neutral states. r²SCAN+rVV10 relaxed the lowest few at each charge in the main cell of 108 sites at Γ, and HSE06, which has no dispersion here, relaxed the lowest few of those, and each charge's shape at the next. r²SCAN+rVV10 also tried HSE06's lowest. rev-vdW-DF2 relaxed only r²SCAN+rVV10's lowest, or failing that HSE06's. Each of these three functionals has its own lattice, which is held. Forces were brought under 0.025 eV/Å. The charges from −2 to +2 were tried. The screened hybrid is a single point on HSE06's structure. It is r²SCAN with a share of exact exchange that follows the sheet's calculated screening, from 7% at short range to 100% at long range. Spin–orbit coupling is only in the values that name it, which are single points with any moment along the normal. Each listed charge's lowest state in the main cell was tested by our DFT code's search for lower electronic states. A charged cell is corrected to a lone defect by our own form of the dielectric-slab correction (after Komsa and others, Phys. Rev. X 4, 031044), with r²SCAN+rVV10's static polarisabilities and the far atoms' potentials.", "lab_check_and_known_error": "This kind missed its lab check for levels, sites and ionisation energies, and passed it for the type of doping. The levels were measured by tunnelling in Mo and W dichalcogenides on substrates, while these sheets are free, and are themselves uncertain by 0.1 to 0.35 eV. With spin–orbit shifts added, HSE06's one-electron levels missed 21 measured depths by 0.30 eV on average (14% of the gap, against a mark of 10%), mostly by being shallower, and ordered 87% of clearly different pairs rightly. Its charge transition levels missed 12 by 0.29 eV (15%), the screened hybrid's by 0.27 (14%), and both ordered only 55% rightly. HSE06 had the measured type of doping in 24 of 26 cases, and the site, shape or spin in 10 of 14, some of them measured on thicker crystals, and two hosts' ionisation energies missed by 3% on average. Before doubtful measurements were set aside those were 25 of 29, 10 of 15 and, for three hosts, 6%. No formation energy was checked against a measurement. In r²SCAN+rVV10, and mostly in Mo and W dichalcogenides, a cell about twice as large moved formation energies and levels by 0.02 eV on average (under 1% of the mean energy or gap), though a shallow carrier's can move by 0.2. In that functional VASP repeated 49 formation energies to 0.02 eV on average (0.7% of their mean size), and 99 levels to under 0.01 eV (0.3% of the gap). In 59 cases from across this kind, a search with three times the starts found an HSE06 state that was over 0.1 eV lower (4% of a typical gap) at 10 of 195 charges, by up to 0.85 eV, though at none in a Mo or W dichalcogenide.", "definitions": "A defect counts as named while its guests stay near their sites and no other atom leaves its own by most of a bond. Other defects of the same atoms, such as swaps, weren't searched in full. Charge transition levels are thermodynamic, between the lowest shapes and spins found at each charge, and include the weakly screened energy of charging a sheet in vacuum. Of the band gaps, only the screened hybrid's and G₀W₀'s have that energy too, so a level just beyond another method's edge (a negative depth) can be inside a free sheet's gap. The screened hybrid's depths can be a few tenths of an eV too large, as its gap is mostly wider than G₀W₀'s and lacks spin–orbit coupling. A substrate or a dielectric would narrow the gap, and make donors and acceptors shallower. A carrier spreads over the cell if its mean weight on the outer half of the atoms is over 60% of that on all. A charge that is only such a carrier isn't counted, and a method that doesn't hold a charge has no value for its levels. A defect that is positive at mid-gap acts as a donor, and one that is negative as an acceptor, while a neutral one may still be a deep trap. There two charges are given where a level lies within 0.1 eV, and a neutral defect's spread carrier counts as given up. The screening length is 2π times the in-plane polarisability. One-electron levels are Kohn–Sham eigenvalues above that method's valence band, aligned by the far atoms with no charge correction. They're among the ten bands on either side of the last filled one, less those that spread over the cell. Without spin or spin–orbit coupling each holds two electrons. HSE06's solid reservoirs have r²SCAN+rVV10's cells, which are scaled to its own minimum unless they hold layers, chains or molecules. In a limit that is rich in one of the host's elements, the monolayer sets the other's, and no further compound is considered. A method in which the monolayer is unstable against its elements has no such limits. Heights count from the bent sheet, and nearest atoms are in Å from the defect's middle, with z along the normal. Moments are Hirshfeld's. A small v is a vacancy.", "notes": ["In HSE06 and r²SCAN+rVV10 neutral Ti_i is metastable, since the same atoms are lower as another defect, which is described at the end. No barrier between them was calculated, and no other neutral value is of that form.", "Ti_i(0) is counted, in r²SCAN+rVV10 and the runs that start from it, with a net spin of 0 μB.", "Ti_i(0) has another spin within 0.05 eV in HSE06, so its spin is undecided.", "At the charge -1, r²SCAN+rVV10 didn't hold a further electron at the defect.", "At the charge -2, r²SCAN+rVV10 didn't hold a further electron at the defect."], "host_values": {"lattice_constants_Å": {"HSE06": [3.792], "r²SCAN+rVV10": [3.793], "rev-vdW-DF2": [3.777]}, "bonds_in_HSE06_Å": {"Zr–Se": [2.69]}, "band_gap_eV": {"HSE06": 1.21, "screened hybrid": 1.82, "r²SCAN+rVV10": 0.84, "rev-vdW-DF2": 0.46, "r²SCAN+rVV10 with spin–orbit coupling": 0.69, "G₀W₀ from r²SCAN, on HSE06's structure": 1.74}, "valence_band_from_the_vacuum_eV": {"HSE06": -6.18, "screened hybrid": -6.5, "r²SCAN+rVV10": -5.99, "rev-vdW-DF2": -5.76, "r²SCAN+rVV10 with spin–orbit coupling": -5.83}, "static_screening_length_in_r²SCAN+rVV10_Å": 169.1, "carriers_trapped_by_the_perfect_sheet": {"about": "In the same cells and methods, the sheet with no defect was searched for a pair of holes or of electrons that traps itself, from joined atoms and broken bonds, and in HSE06 for a single carrier, from a few distortions. A positive depth means that they are lower trapped than in the band, and a negative one that the state is metastable. No barrier to trapping was calculated, and none of this was checked against a measurement.", "states": [{"carriers": "two holes", "structure_in_HSE06": "Of the host's atoms, these have drawn together: Se–Se from 3.79 to 2.39 Å. Of the host's atoms, these have drawn apart: Se–Zr from 2.69 to 3.69 Å (×2). The sheet bends by 0.3 Å across the cell.", "transition": "(+2/0)", "above_the_valence_band_eV": {"HSE06": -0.48, "screened hybrid": -0.25, "r²SCAN+rVV10": -0.73}}]}, "formation_energy_eV_per_formula_unit": {"HSE06": -4.71, "r²SCAN+rVV10": -4.49, "rev-vdW-DF2": -3.9}}, "formation_energy_when_neutral_eV": {"caution": "Some of these results are doubtful; see the notes after them.", "from hcp Ti": {"HSE06": 1.04, "r²SCAN+rVV10": 1.01, "rev-vdW-DF2": 0.6}, "notes_on_the_results": {"caution": ["A carrier spreads over the cell, so this value depends on the cell's size. In r²SCAN+rVV10 it moves by +0.36 eV from Γ to the zone's boundary. At the charge 0, r²SCAN+rVV10 has another shape or spin than HSE06, and rev-vdW-DF2 starts from that. At the charge 0 the same atoms were 0.6 eV lower as another defect, in HSE06, which isn't counted."]}}, "energy_released_as_the_free_neutral_atom_joins_the_sheet_eV": {"HSE06": 3.05, "r²SCAN+rVV10": 3.87, "rev-vdW-DF2": 4.8}, "charge_with_the_Fermi_level_at_mid_gap": {"HSE06": "+2", "screened hybrid": "+2", "r²SCAN+rVV10": "+2 or +1", "rev-vdW-DF2": "+1"}, "charges_stable_within_the_gap": {"HSE06": [2, 1, 0], "screened hybrid": [2, 1, 0]}, "charge_transition_levels": [{"transition": "(+2/+1)", "caution": "Some of these results are doubtful; see the notes after them.", "from_the_vacuum_eV": {"HSE06": -5.41, "screened hybrid": -5.46, "r²SCAN+rVV10": -5.54, "rev-vdW-DF2": -5.69, "r²SCAN+rVV10 with spin–orbit coupling": -5.53}, "above_the_valence_band_eV": {"HSE06": 0.77, "screened hybrid": 1.04, "r²SCAN+rVV10": 0.45, "rev-vdW-DF2": 0.07, "r²SCAN+rVV10 with spin–orbit coupling": 0.3}, "below_the_conduction_band_eV": {"HSE06": 0.44, "screened hybrid": 0.78, "r²SCAN+rVV10": 0.39, "rev-vdW-DF2": 0.38, "r²SCAN+rVV10 with spin–orbit coupling": 0.39}, "notes_on_the_results": {"caution": ["In r²SCAN+rVV10, rev-vdW-DF2 and r²SCAN+rVV10 with spin–orbit coupling a carrier spreads over the cell, unlike in HSE06. At the charge +2 the same atoms were 0.5 eV lower as another defect, in r²SCAN+rVV10's rough search, which isn't counted. At the charge +1 the same atoms were 0.5 eV lower as another defect, in r²SCAN+rVV10's rough search, which isn't counted."]}}, {"transition": "(+1/0)", "caution": "Some of these results are doubtful; see the notes after them.", "from_the_vacuum_eV": {"HSE06": -5.15, "screened hybrid": -5.17, "r²SCAN+rVV10": -5.28, "rev-vdW-DF2": -5.43, "r²SCAN+rVV10 with spin–orbit coupling": -5.27}, "above_the_valence_band_eV": {"HSE06": 1.03, "screened hybrid": 1.33, "r²SCAN+rVV10": 0.71, "rev-vdW-DF2": 0.33, "r²SCAN+rVV10 with spin–orbit coupling": 0.56}, "below_the_conduction_band_eV": {"HSE06": 0.17, "screened hybrid": 0.5, "r²SCAN+rVV10": 0.13, "rev-vdW-DF2": 0.12, "r²SCAN+rVV10 with spin–orbit coupling": 0.13}, "notes_on_the_results": {"caution": ["A carrier spreads over the cell, so this is a shallow, band-like level whose depth is mostly set by the cell's size, above all in the screened hybrid. In r²SCAN+rVV10 it moves by +0.07 eV from Γ to the zone's boundary. At the charge 0, r²SCAN+rVV10 has another shape or spin than HSE06, and rev-vdW-DF2 starts from that. At the charge +1 the same atoms were 0.5 eV lower as another defect, in r²SCAN+rVV10's rough search, which isn't counted. At the charge 0 the same atoms were 0.6 eV lower as another defect, in HSE06, which isn't counted."]}}], "agreement_of_the_methods": "HSE06, r²SCAN+rVV10 and rev-vdW-DF2 agree on the sign of the formation energy from the elements, and span 0.44 eV, or 42% of the largest. HSE06, screened hybrid, r²SCAN+rVV10 and rev-vdW-DF2 disagree on its charge at mid-gap, though a level lies close to there. From the vacuum, the 4 functionals' (+2/+1) levels span 0.28 eV, or 23% of HSE06's gap. From the vacuum, the 4 functionals' (+1/0) levels span 0.28 eV, or 23% of HSE06's gap.", "states": [{"charge": 2, "method": "HSE06", "net_spin_μB": 0, "structure": "One Zr lies 1.32 Å along the normal and 0.64 Å sideways from a site of Zr, with 4 Se at 2.55 (×2), 2.59 and 2.62 Å, 1 Ti at 2.83 Å and 2 Zr at 3.58 Å. From it, that site's other neighbours are 2 Se at 4.36 Å. One Ti lies 1.11 Å along the normal and 0.65 Å sideways from a site of Zr, with 4 Se at 2.42 (×2), 2.49 and 2.54 Å and 3 Zr at 2.83 and 3.49 (×2) Å. The sheet bends by 0.3 Å across the cell.", "Bader_charges_e": ["Zr +1.73", "Ti +1.46"], "one_electron_levels_in_the_gap_eV": {"HSE06": ["0.11: filled, 43% on Ti, 36% on Zr, 21% on Se"], "r²SCAN+rVV10 with spin–orbit coupling": ["0.12 (×2): filled"]}, "charge_correction_eV": 1.72, "nearest_atoms": ["Zr 0.55 -0.32 -1.42", "Ti -0.56 0.32 1.10", "Se 1.59 -0.92 0.91", "Se -1.67 0.97 -1.09", "Se 0.13 2.52 1.86", "Se -2.11 -1.37 1.86", "Se 2.27 1.46 -2.06", "Se -0.13 -2.70 -2.06", "Zr -3.91 -0.10 0.25", "Zr -1.87 3.44 0.25", "Zr 1.87 -3.47 -0.33", "Zr 3.94 0.11 -0.33", "Se 3.72 -2.15 -1.81", "Se -3.73 2.15 1.74", "Zr 1.97 3.41 -0.06", "Zr -1.96 -3.41 -0.06"], "next_states_found": [{"higher_by_eV": {"HSE06": 0.22}, "net_spin_μB": 2, "structure": "One Zr lies 1.22 Å along the normal and 0.66 Å sideways from a site of Zr, with 4 Se at 2.55 (×2), 2.59 and 2.62 Å, 1 Ti at 2.79 Å and 4 Zr at 3.59 (×2) and 4.09 (×2) Å. From it, that site's other neighbours are 2 Se at 4.33 Å. One Ti lies 1.13 Å along the normal and 0.69 Å sideways from a site of Zr, with 4 Se at 2.46 (×2), 2.56 and 2.58 Å and 3 Zr at 2.79 and 3.51 (×2) Å. The sheet bends by 0.3 Å across the cell."}]}, {"charge": 1, "method": "HSE06", "net_spin_μB": 1, "structure": "One Zr lies 1.30 Å along the normal and 0.59 Å sideways from a site of Zr, with 4 Se at 2.58 (×2), 2.61 and 2.65 Å, 1 Ti at 2.74 Å and 4 Zr at 3.61 (×2) and 4.04 (×2) Å. From it, that site's other neighbours are 2 Se at 4.35 Å. One Ti lies 1.08 Å along the normal and 0.60 Å sideways from a site of Zr, with 4 Se at 2.46 (×2), 2.51 and 2.58 Å and 5 Zr at 2.74, 3.51 (×2) and 3.98 (×2) Å. The sheet bends by 0.4 Å across the cell.", "largest_moments_μB": ["Ti 0.43", "Zr 0.13", "Zr 0.12", "Zr 0.11"], "Bader_charges_e": ["Zr +1.62", "Ti +1.37"], "one_electron_levels_in_the_gap_eV": {"HSE06": ["0.12: up, filled, 44% on Ti, 37% on Zr, 19% on Se", "0.72: up, filled, 38% on Se, 38% on Zr, 24% on Ti", "0.41: down, filled, 43% on Zr, 39% on Ti, 18% on Se"], "r²SCAN+rVV10 with spin–orbit coupling": ["0.10 (×2): filled"]}, "charge_correction_eV": 0.46, "nearest_atoms": ["Zr 0.51 -0.29 -1.40", "Ti -0.51 0.30 1.07", "Se 1.65 -0.96 0.89", "Se -1.74 1.00 -1.09", "Se 0.11 2.53 1.88", "Se -2.14 -1.36 1.88", "Se 2.28 1.45 -2.07", "Se -0.12 -2.70 -2.07", "Zr -1.89 3.42 0.27", "Zr -3.91 -0.08 0.27", "Zr 3.94 0.08 -0.35", "Zr 1.89 -3.45 -0.35", "Zr 1.88 3.26 -0.05", "Zr -1.89 -3.27 -0.05", "Se 3.76 -2.17 -1.84", "Se -3.77 2.17 1.76"], "next_states_found": [{"higher_by_eV": {"HSE06": 0.23}, "net_spin_μB": 3, "structure": "One Zr lies 1.21 Å along the normal and 0.67 Å sideways from a site of Zr, with 4 Se at 2.55 (×2), 2.58 and 2.63 Å, 1 Ti at 2.78 Å and 4 Zr at 3.58 (×2) and 4.09 (×2) Å. From it, that site's other neighbours are 2 Se at 4.33 Å. One Ti lies 1.12 Å along the normal and 0.70 Å sideways from a site of Zr, with 4 Se at 2.46 (×2), 2.55 and 2.59 Å and 3 Zr at 2.78 and 3.51 (×2) Å. The sheet bends by 0.3 Å across the cell."}]}, {"charge": 0, "method": "HSE06", "net_spin_μB": 2, "structure": "One Zr lies 1.29 Å along the normal and 0.59 Å sideways from a site of Zr, with 4 Se at 2.57 (×2), 2.61 and 2.65 Å, 1 Ti at 2.73 Å and 4 Zr at 3.60 (×2) and 4.05 (×2) Å. From it, that site's other neighbours are 2 Se at 4.33 and 4.35 Å. One Ti lies 1.07 Å along the normal and 0.60 Å sideways from a site of Zr, with 4 Se at 2.46 (×2), 2.51 and 2.58 Å and 5 Zr at 2.73, 3.51 (×2), 3.97 and 3.99 Å. The sheet bends by 0.4 Å across the cell.", "largest_moments_μB": ["Ti 0.42", "Zr 0.14", "Zr 0.14", "Zr 0.13"], "Bader_charges_e": ["Zr +1.61", "Ti +1.36"], "electrons_spread_over_the_cell": 1, "one_electron_levels_in_the_gap_eV": {"HSE06": ["0.10: up, filled, 44% on Ti, 37% on Zr, 19% on Se", "0.71: up, filled, 39% on Se, 38% on Zr, 24% on Ti", "0.38: down, filled, 43% on Zr, 40% on Ti, 18% on Se"], "r²SCAN+rVV10 with spin–orbit coupling": ["0.08 (×2): filled"]}, "nearest_atoms": ["Zr 0.51 -0.30 -1.38", "Ti -0.51 0.30 1.07", "Se 1.66 -0.96 0.91", "Se -1.73 1.00 -1.09", "Se 0.11 2.54 1.88", "Se -2.14 -1.36 1.88", "Se -0.11 -2.70 -2.06", "Se 2.28 1.44 -2.06", "Zr -1.90 3.43 0.27", "Zr -3.91 -0.07 0.27", "Zr 1.90 -3.46 -0.33", "Zr 3.94 0.08 -0.34", "Zr 1.88 3.27 -0.05", "Se 3.76 -2.18 -1.82", "Zr -1.89 -3.27 -0.05", "Se -3.77 2.18 1.76"], "next_states_found": [{"higher_by_eV": {"HSE06": 0.04}, "net_spin_μB": 0, "structure": "One Zr lies 1.29 Å along the normal and 0.65 Å sideways from a site of Zr, with 4 Se at 2.55 (×2), 2.60 and 2.62 Å, 1 Ti at 2.81 Å and 2 Zr at 3.57 Å. From it, that site's other neighbours are 2 Se at 4.34 Å. One Ti lies 1.10 Å along the normal and 0.65 Å sideways from a site of Zr, with 4 Se at 2.42 (×2), 2.50 and 2.54 Å and 3 Zr at 2.81 and 3.49 (×2) Å. The sheet bends by 0.3 Å across the cell."}, {"higher_by_eV": {"HSE06": 0.13}, "net_spin_μB": 0, "structure": "One Zr lies 1.31 Å along the normal and 0.51 Å sideways from a site of Zr, with 4 Se at 2.59 (×2), 2.62 and 2.69 Å, 1 Ti at 2.67 Å and 4 Zr at 3.65 (×2) and 3.91 (×2) Å. From it, that site's other neighbours are 2 Se at 4.34 Å. One Ti lies 1.04 Å along the normal and 0.57 Å sideways from a site of Zr, with 4 Se at 2.46 (×2), 2.51 and 2.62 Å and 5 Zr at 2.67, 3.51 (×2) and 3.83 (×2) Å. The sheet bends by 0.4 Å across the cell."}]}], "lowest_neutral_shapes_of_the_search": [{"method": "r²SCAN+rVV10, roughly, in the small cell", "above_the_lowest_eV": 0.0, "net_spin_μB": 0, "structure": "One Zr lies 1.31 Å along the normal and 0.61 Å sideways from a site of Zr, with 4 Se at 2.56 (×2), 2.61 and 2.70 Å, 1 Ti at 2.75 Å and 4 Zr at 3.58 (×2) and 4.04 (×2) Å. From it, that site's other neighbours are 2 Se at 4.35 Å. One Ti lies 1.08 Å along the normal and 0.62 Å sideways from a site of Zr, with 4 Se at 2.44 (×2), 2.50 and 2.62 Å and 5 Zr at 2.75, 3.49 (×2) and 3.98 (×2) Å. The sheet bends by 0.2 Å across the cell."}, {"method": "r²SCAN+rVV10, roughly, in the small cell", "above_the_lowest_eV": 0.04, "net_spin_μB": 0, "structure": "One Zr lies 1.30 Å along the normal and 0.96 Å sideways from a site of Zr, with 5 Se at 2.54 (×2), 2.64, 2.71 and 3.24 Å, 1 Ti at 2.92 Å and 2 Zr at 3.36 Å. From it, that site's other neighbours are 2 Se at 4.45 Å. One Ti lies 1.09 Å along the normal and 0.63 Å sideways from a site of Zr, with 4 Se at 2.41 (×2), 2.48 and 2.54 Å and 3 Zr at 2.92 and 3.46 (×2) Å."}, {"method": "r²SCAN+rVV10, roughly, in the small cell", "above_the_lowest_eV": 1.14, "net_spin_μB": 0, "structure": "One Zr lies 0.39 Å from the sheet's middle plane, in a hollow, with 6 Se at 2.52, 2.69, 2.74, 2.79, 2.98 and 3.23 Å, 1 Ti at 2.82 Å and 3 Zr at 2.99, 3.36 and 3.47 Å. One Ti lies 0.19 Å along the normal and 1.15 Å sideways from a site of Zr, with 4 Se at 2.46 (×2), 2.48 and 2.53 Å and 4 Zr at 2.82, 2.92, 3.37 and 3.41 Å. From it, that site's other neighbours are 2 Se at 3.95 and 4.31 Å. Of the host's atoms, these have drawn apart: Se–Zr from 2.69 to 4.34 Å. The sheet bends by 0.4 Å across the cell."}, {"method": "r²SCAN+rVV10, roughly, in the small cell", "above_the_lowest_eV": 1.3, "net_spin_μB": 0, "structure": "One Zr lies 0.70 Å from the sheet's middle plane, in a hollow, with 5 Se at 2.53, 2.57, 2.61, 2.67 and 2.97 Å, 1 Ti at 2.83 Å and 3 Zr at 2.94, 3.33 and 3.58 Å. One Se lies 0.89 Å inwards and 0.62 Å sideways from a site of Se, with 1 Ti at 2.62 Å and 3 Zr at 2.67, 2.72 and 2.83 Å. One Ti lies 0.69 Å from the sheet's middle plane, in a hollow, with 5 Se at 2.41, 2.49, 2.57, 2.62 and 2.98 Å and 4 Zr at 2.81, 2.83, 3.27 and 3.52 Å. A site of Zr is empty, and around it Se–Se is 3.88, 3.99, 4.24, 4.41 (×2), 4.58, 4.60 and 5.11 Å, against 3.79 and 3.82 Å in the perfect sheet. Those two sites are 2.69 Å apart. The sheet bends by 0.2 Å across the cell."}], "the_same_neutral_atoms_as_another_defect": {"lower_by_eV": {"HSE06": 0.63, "r²SCAN+rVV10": 0.53}, "method": "HSE06", "net_spin_μB": 2, "structure": "One Ti lies 0.81 Å beyond the sheet's outer plane of atoms, in line with a site of Se on the sheet's far side along the normal, with 3 Se at 2.46 Å and 3 Zr at 3.13 Å."}, "run_times": ["r²SCAN+rVV10 single point in our DFT code (36 atoms): 15 s on 4 vCPUs (AMD EPYC).", "r²SCAN+rVV10 rough relaxations of the search, up to eight in turn, in our DFT code, 21 runs (37 atoms): 44 to 2,035 s each on 4 vCPUs (AMD EPYC 9755).", "relaxations with a learned potential, and not DFT (37 atoms): 3 s on one shared H100.", "r²SCAN+rVV10 single point in our DFT code, 5 runs (108 to 109 atoms): 42 to 192 s each on 16 vCPUs (AMD EPYC, AMD EPYC 9755).", "r²SCAN+rVV10 relaxation in our DFT code, 13 runs (109 atoms): 193 to 552 s each on 16 vCPUs (AMD EPYC 9755, Intel Xeon 6975P-C).", "HSE06 single point in our DFT code (108 atoms): 16 s on one H200.", "HSE06 relaxation in our DFT code, 12 runs (109 atoms): 16 to 37 s each on one H100.", "r²SCAN+rVV10 search for a lower electronic state in our DFT code, 4 runs (109 atoms): 553 to 1,047 s each on 16 vCPUs (AMD EPYC 9755, Intel Xeon 6975P-C).", "HSE06 search for a lower electronic state in our DFT code, 5 runs (109 atoms): 47 to 118 s each on one H100.", "screened hybrid single point in our DFT code (108 atoms): 32 s on one H200.", "screened hybrid single point with a search for a lower electronic state in our DFT code, 3 runs (109 atoms): 56 to 178 s each on one H100.", "rev-vdW-DF2 single point in our DFT code (108 atoms): 57 s on 16 vCPUs (AMD EPYC).", "rev-vdW-DF2 relaxation with a search for a lower electronic state in our DFT code, 3 runs (109 atoms): 133 to 392 s each on 16 vCPUs (AMD EPYC 9755, Intel Xeon 6975P-C).", "r²SCAN+rVV10 spin–orbit single point in our DFT code (108 atoms): 15 s on one H200.", "r²SCAN+rVV10 spin–orbit single point with a search for a lower electronic state in our DFT code, 3 runs (109 atoms): 23 to 44 s each on one H100."]}